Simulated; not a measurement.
{"formula": "Rb3Ce(PO4)2", "space_group": "P-3m1", "property": "band gap", "method": {"name": "HSE06, without phonons or spin–orbit coupling", "program": "dft", "known_error": "We have no test on such magnets, and in our tests on 44 magnetic insulators of 3d metals HSE06 missed the measured gap by 0.7 eV on average."}, "notes": ["The remaining notes are on the crystal's structure and ground state.", "r²SCAN+U can choose the wrong magnetic order, or give one to a crystal that really has none."], "caution": "The crystal's structure or ground state is in some doubt; see the notes after the results.", "values": {"band_gap_eV": 4.57, "gap_type": "direct", "valence_top_at": "Γ", "conduction_bottom_at": "Γ", "least_direct_gap_eV": 4.57, "sizes_of_the_largest_moments_within_atomic_spheres_μB": {"Ce": 0.94}}, "structure": {"cell": {"a": 5.85, "c": 8.099}, "sites": [["Rb", "1a", 0, 0, 0], ["Rb", "2d", "1/3", "2/3", 0.2585], ["Ce", "1b", 0, 0, 0.5], ["P", "2d", "1/3", "2/3", 0.7394], ["O", "2d", "1/3", "2/3", 0.9258], ["O", "6i", 0.1896, 0.8104, 0.671]], "relaxed_in": "r²SCAN+U (U = 1 eV on Ce)", "starting_structure": "a calculated one from the Alexandria database"}, "ground_state": {"method": "r²SCAN+U", "program": "dft", "energy_above_hull_meV_per_atom": 0, "band_gap_eV": 2.22, "magnetic_order": "ferromagnetic", "kind_of_order_is_decided_in_this_method": false}, "notes_on_the_results": {"notes": ["Both edges belong to the majority spin.", "The valence bands are as high at K, to within 0.01 eV.", "The remaining notes are on the crystal's structure and ground state.", "The magnetic order is undecided, since the lowest states are too close to rank with confidence."]}, "run_times": {"this_property": ["HSE06 single point with band energies (14 atoms, 36 k-points, bands at 3 k-points, spin-polarised): 77 s on 16 vCPUs (AMD EPYC)."]}}